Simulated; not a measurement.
{"material": "amorphous Zr₀.₈Hf₀.₂O₁.₄₅N₀.₃₆ on SiGe", "family": "amorphous insulators on silicon, germanium and other cubic channels", "design": {"channel": "SiGe", "host": "Zr", "guest": "Hf", "share": 0.2, "nitrogen": 0.2}, "what": "one cell of amorphous Zr₀.₈Hf₀.₂O₁.₄₅N₀.₃₆", "formula": "Hf7Zr28N12O52", "method": "Quenched from the melt with the learned potential PET-MAD, which also gave the vibrations, and relaxed with its cell in r²SCAN (our DFT code). The gap with vibrations is from one snapshot, so its difference from the gap at rest is noisy. A gap is at Γ. It passes over one filled level for every 20 anions, and up to as many empty ones that are spread over fewer than ten atoms. The optical permittivity is from r²SCAN in VASP.", "check_against_measurements": {"summary": "This method failed its check, against internal photoemission from one group on 12 channels and photoemission from seven groups on silicon. Between channels, a change in the insulator's conduction edge over the channel's valence edge was 0.68 eV off (root mean square), where 0.5 was allowed and predicting no change gives 0.70. A change of insulator was 0.69 eV off for electrons, against 0.64, and 0.87 for holes, against 0.92. Without silica, both were about twice as far off as predicting no change. Against internal photoemission, the conduction edges of insulators other than silica lay 0.5 eV too low on silicon, on average, and 0.5 eV too high on germanium. Barriers for holes were 0.7 eV too high on average, and Al₂O₃'s and HfO₂'s on silicon 0.9 to 2.3 eV too high. Nine of the alloy channels weren't compared, SiGe among them. The channel's gap, which the barrier for electrons subtracts, is unchecked, as are the density, the permittivity and the bonds.", "properties": {}}, "caveats": ["By our own rule, a cell is partly crystallised if its cations' strongest Bragg peak is over half a perfect crystal's. Glassy ones have 0.15 to 0.4 of it, and some lie between.", "The hybrid's gaps of these glasses can miss those of real films by about 2 eV either way. Silica's is 9.9 eV against a measured 8.9 (Afanas'ev and Stesmans, 2000)."], "quench_ps": 13.8, "partly_crystallised": false, "density_g_cm3": 6.085, "optical_permittivity_zz": 4.967, "gap_ev": {"r2scan": 3.585, "hse06": 4.47, "dielectric_dependent_pbe0": 4.817, "dielectric_dependent_pbe0_with_vibrations": 4.653}, "cations": {"Hf": {"anions_around": 6.0, "median_bond_angstrom": 2.087}, "Zr": {"anions_around": 6.321, "median_bond_angstrom": 2.143}}, "largest_force_left_ev_angstrom": 0.044, "structure_from_learned_potential": {"lattice_angstrom": [[10.945, 0.0, 0.0], [0.0, 10.945, 0.0], [0.0, 0.0, 10.945]], "sites_fractional": [["Hf", 0.0827, 0.4912, 0.5241], ["Zr", 0.5219, 0.2227, 0.122], ["Hf", 0.3752, 0.2587, 0.8747], ["Zr", 0.3164, 0.4846, 0.7123], ["Zr", 0.3036, 0.3189, 0.3102], ["O", 0.944, 0.2738, 0.0487], ["O", 0.0575, 0.898, 0.8071], ["Zr", 0.8433, 0.3431, 0.2018], ["O", 0.1734, 0.7485, 0.3286], ["O", 0.4506, 0.6246, 0.1637], ["O", 0.4101, 0.8036, 0.6093], ["N", 0.5048, 0.0495, 0.5478], ["O", 0.3495, 0.1531, 0.7132], ["Zr", 0.0341, 0.1732, 0.4505], ["O", 0.0766, 0.1062, 0.6316], ["O", 0.1937, 0.3762, 0.6203], ["O", 0.9067, 0.2113, 0.767], ["O", 0.7371, 0.4614, 0.9782], ["Zr", 0.1946, 0.7544, 0.7619], ["N", 0.4295, 0.839, 0.0412], ["Zr", 0.9566, 0.0496, 0.8612], ["O", 0.8957, 0.9748, 0.242], ["Hf", 0.5527, 0.8107, 0.175], ["O", 0.9182, 0.2537, 0.3348], ["Zr", 0.5598, 0.471, 0.4036], ["N", 0.7077, 0.2179, 0.1297], ["Zr", 0.1116, 0.5869, 0.2359], ["Zr", 0.0901, 0.2749, 0.7467], ["O", 0.1146, 0.15, 0.8825], ["O", 0.6723, 0.8999, 0.0343], ["O", 0.7885, 0.1069, 0.9328], ["O", 0.3076, 0.6255, 0.8346], ["O", 0.9073, 0.8154, 0.5083], ["O", 0.1975, 0.2101, 0.4029], ["N", 0.0403, 0.6638, 0.8197], ["Zr", 0.582, 0.7158, 0.6281], ["Zr", 0.3357, 0.984, 0.631], ["O", 0.4084, 0.1174, 0.0005], ["O", 0.4391, 0.6086, 0.4377], ["N", 0.4609, 0.3588, 0.7422], ["Zr", 0.8857, 0.566, 0.8036], ["O", 0.98, 0.3254, 0.5644], ["O", 0.1919, 0.4721, 0.3642], ["O", 0.6713, 0.8531, 0.5241], ["Zr", 0.1053, 0.3876, 0.023], ["Zr", 0.3022, 0.9589, 0.9919], ["Zr", 0.5006, 0.2359, 0.6021], ["O", 0.2093, 0.5556, 0.0823], ["Zr", 0.0073, 0.9313, 0.608], ["O", 0.4879, 0.3849, 0.2357], ["N", 0.6567, 0.1758, 0.7012], ["Zr", 0.5797, 0.5, 0.1046], ["O", 0.8458, 0.6931, 0.9676], ["O", 0.6723, 0.5936, 0.5044], ["O", 0.7592, 0.3995, 0.7518], ["O", 0.6648, 0.6807, 0.1024], ["O", 0.4856, 0.5721, 0.6859], ["Zr", 0.4649, 0.0094, 0.3697], ["Zr", 0.7746, 0.0302, 0.1056], ["O", 0.935, 0.9456, 0.013], ["N", 0.7088, 0.644, 0.7632], ["N", 0.2299, 0.3732, 0.8627], ["O", 0.0066, 0.7433, 0.1579], ["O", 0.6029, 0.8646, 0.7667], ["O", 0.7939, 0.7445, 0.3101], ["Hf", 0.8404, 0.653, 0.4716], ["Zr", 0.7795, 0.9322, 0.3843], ["Zr", 0.6612, 0.7521, 0.9114], ["O", 0.1734, 0.8506, 0.6014], ["O", 0.199, 0.7856, 0.9766], ["N", 0.7183, 0.4883, 0.2491], ["O", 0.9315, 0.5646, 0.614], ["O", 0.3034, 0.9541, 0.4462], ["N", 0.9724, 0.4921, 0.1443], ["O", 0.9758, 0.5703, 0.3818], ["O", 0.8119, 0.0755, 0.513], ["O", 0.6516, 0.3376, 0.5082], ["O", 0.8535, 0.9611, 0.7234], ["Zr", 0.3209, 0.7489, 0.4522], ["Hf", 0.6809, 0.9963, 0.657], ["Hf", 0.348, 0.6662, 0.0125], ["Zr", 0.7874, 0.268, 0.6128], ["N", 0.6367, 0.9719, 0.2669], ["O", 0.4164, 0.1581, 0.2716], ["O", 0.187, 0.9742, 0.1441], ["O", 0.0458, 0.9892, 0.4209], ["N", 0.5092, 0.3545, 0.9853], ["O", 0.3027, 0.9189, 0.8071], ["Zr", 0.8342, 0.6308, 0.164], ["Hf", 0.0118, 0.7828, 0.9645], ["O", 0.5264, 0.6124, 0.935], ["Zr", 0.0767, 0.8998, 0.2577], ["O", 0.4218, 0.3508, 0.4654], ["Zr", 0.5933, 0.4765, 0.8148], ["Zr", 0.8098, 0.2923, 0.9173], ["O", 0.98, 0.4055, 0.8592], ["O", 0.4441, 0.8249, 0.3236], ["O", 0.2167, 0.3126, 0.1463], ["O", 0.2103, 0.614, 0.597]]}, "structure_after_r2scan": {"lattice_angstrom": [[10.797, -0.003, 0.077], [-0.003, 11.096, 0.015], [0.077, 0.015, 10.943]], "sites_fractional": [["Hf", 0.0827, 0.4898, 0.524], ["Zr", 0.5211, 0.224, 0.1201], ["Hf", 0.3747, 0.2579, 0.873], ["Zr", 0.3154, 0.4849, 0.7124], ["Zr", 0.3035, 0.3217, 0.3098], ["O", 0.9468, 0.2795, 0.0514], ["O", 0.0563, 0.8952, 0.8039], ["Zr", 0.8414, 0.3457, 0.2039], ["O", 0.174, 0.7476, 0.3286], ["O", 0.4432, 0.6239, 0.1645], ["O", 0.4093, 0.8032, 0.61], ["N", 0.5034, 0.0495, 0.5449], ["O", 0.346, 0.1536, 0.7116], ["Zr", 0.0296, 0.172, 0.4492], ["O", 0.0763, 0.1035, 0.6306], ["O", 0.1937, 0.3777, 0.6201], ["O", 0.9062, 0.2109, 0.7679], ["O", 0.7379, 0.4626, 0.9771], ["Zr", 0.1963, 0.7542, 0.7607], ["N", 0.4381, 0.8357, 0.0367], ["Zr", 0.9585, 0.0488, 0.8576], ["O", 0.8971, 0.9728, 0.2427], ["Hf", 0.5552, 0.8096, 0.1778], ["O", 0.9147, 0.2542, 0.3349], ["Zr", 0.5628, 0.4723, 0.4066], ["N", 0.7092, 0.2208, 0.128], ["Zr", 0.1113, 0.5889, 0.237], ["Zr", 0.0908, 0.2735, 0.7454], ["O", 0.1173, 0.1476, 0.8783], ["O", 0.6825, 0.8952, 0.0373], ["O", 0.7917, 0.1079, 0.9352], ["O", 0.3074, 0.6252, 0.8335], ["O", 0.9111, 0.8178, 0.5032], ["O", 0.1944, 0.2131, 0.4015], ["N", 0.0414, 0.6644, 0.8228], ["Zr", 0.5806, 0.7141, 0.6297], ["Zr", 0.3335, 0.9851, 0.6301], ["O", 0.412, 0.1163, 0.9985], ["O", 0.441, 0.6108, 0.4382], ["N", 0.4608, 0.3575, 0.7412], ["Zr", 0.8863, 0.566, 0.8081], ["O", 0.9797, 0.3228, 0.5642], ["O", 0.1915, 0.4736, 0.3627], ["O", 0.6719, 0.8506, 0.5264], ["Zr", 0.1063, 0.3934, 0.0232], ["Zr", 0.3089, 0.9568, 0.9896], ["Zr", 0.4977, 0.2361, 0.6001], ["O", 0.2057, 0.5579, 0.0789], ["Zr", 0.0079, 0.9314, 0.6061], ["O", 0.4859, 0.3847, 0.2346], ["N", 0.6526, 0.1716, 0.6993], ["Zr", 0.5748, 0.5, 0.1057], ["O", 0.8455, 0.6942, 0.9699], ["O", 0.674, 0.5937, 0.5067], ["O", 0.7572, 0.3956, 0.7535], ["O", 0.6607, 0.6772, 0.1031], ["O", 0.4875, 0.5681, 0.6849], ["Zr", 0.4607, 0.0112, 0.3671], ["Zr", 0.7775, 0.0297, 0.1066], ["O", 0.9412, 0.9489, 0.0129], ["N", 0.7091, 0.6445, 0.7658], ["N", 0.2298, 0.3728, 0.8611], ["O", 0.0064, 0.7442, 0.1592], ["O", 0.6012, 0.8623, 0.7675], ["O", 0.7873, 0.744, 0.3122], ["Hf", 0.8428, 0.6564, 0.4762], ["Zr", 0.7772, 0.9307, 0.3841], ["Zr", 0.6565, 0.7525, 0.9131], ["O", 0.1735, 0.847, 0.5993], ["O", 0.2013, 0.7877, 0.9748], ["N", 0.7133, 0.4891, 0.2507], ["O", 0.9327, 0.5655, 0.6159], ["O", 0.3003, 0.9548, 0.4464], ["N", 0.9701, 0.495, 0.146], ["O", 0.9741, 0.5719, 0.3826], ["O", 0.8114, 0.0731, 0.5119], ["O", 0.6533, 0.3391, 0.5099], ["O", 0.8519, 0.962, 0.7222], ["Zr", 0.3209, 0.748, 0.4539], ["Hf", 0.6785, 0.9949, 0.656], ["Hf", 0.3478, 0.6668, 0.0109], ["Zr", 0.7862, 0.2665, 0.616], ["N", 0.6359, 0.9732, 0.2656], ["O", 0.416, 0.1605, 0.2714], ["O", 0.196, 0.9696, 0.1459], ["O", 0.0488, 0.9914, 0.4194], ["N", 0.5101, 0.3542, 0.9833], ["O", 0.3056, 0.9186, 0.8056], ["Zr", 0.832, 0.6329, 0.1661], ["Hf", 0.0111, 0.7845, 0.9655], ["O", 0.524, 0.6081, 0.9367], ["Zr", 0.0807, 0.8985, 0.2597], ["O", 0.4208, 0.3531, 0.4654], ["Zr", 0.5933, 0.4747, 0.8162], ["Zr", 0.8118, 0.2927, 0.9219], ["O", 0.9801, 0.4045, 0.8582], ["O", 0.4424, 0.8266, 0.3239], ["O", 0.2193, 0.3178, 0.1444], ["O", 0.2096, 0.6123, 0.596]]}, "run_times": ["r²SCAN and HSE06 on the channel's crystal in our DFT code (8 atoms): 40 s on 16 vCPUs (AMD EPYC).", "melt, quench and vibrations of the glass with PET-MAD, 6 runs (99 atoms): 748 to 872 s each on 4 vCPUs (Intel Xeon).", "r²SCAN relaxation of the glass in our DFT code, 6 runs (99 atoms): 153 to 551 s each on 16 vCPUs (AMD EPYC, Intel Xeon).", "levels of the glass in our DFT code, once with HSE06 and twice with dielectric-dependent PBE0, 6 runs (99 atoms): 243 to 441 s each on 16 vCPUs (AMD EPYC).", "melt and quench of the insulator on the channel with PET-MAD, 10 runs (218 atoms): 1,100 to 1,561 s each on 16 vCPUs (AMD EPYC).", "r²SCAN relaxation of the stack in our DFT code, 10 runs (218 atoms): 206 to 440 s each on 16 vCPUs (AMD EPYC, Intel Xeon)."]}